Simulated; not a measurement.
{"material": "amorphous SiO₂/largely crystalline HfO₂ with an oxide layer of 75% Be and 25% Th", "family": "dipole layers between amorphous silica and largely crystalline hafnia", "design": {"dopant": "Be", "codopant": "Th", "share": 25}, "added_cations_1e14_per_cm2": {"Be": 5.44, "Th": 1.81}, "method": "Learned potentials made this structure. NEP89 quenched the two films, and PET-MAD relaxed them, and then, with every mass set to 25 u, melted the middle of the stack at 5000 K, held it at 3200 K for 4.5 ps, cooled it to 1400 K in 9 ps and then to 100 K, and relaxed it. r²SCAN at 500 eV (PAW, Γ point, dipole correction) then relaxed it for up to 12 steps, towards 0.12 eV/Å. Atoms tagged 0 stayed where the potentials put them, and those tagged 2 moved as one body. The undoped stacks' and crystalline oxides' values were calculated beforehand in the DFT code, with the same PAW files. A threshold shift is the vacuum step of a blank, which is the same stack with a layer of HfO₂, less this stack's.", "check_against_measurements": "This method missed its check: for six elements, differences between mean shifts were 0.32 V off, where 0.25 was allowed and predicting no change gives 0.44. That supports a large change's direction, and not its size. The other quantities are unchecked. No measured shift was compared for Be. No measured shift was compared for Th.", "limits": "There is no silicon channel, gate metal or fixed charge, and the layer was put at the interface by hand. The potentials have no explicit long-range electrostatics. PET-MAD's energies favour large dipoles more than r²SCAN's do, so it probably exaggerates differences between layers. The slab's free faces can set its gap. The melt's height is fixed by an assumed volume for each oxide, which the added thickness mostly repeats.", "note": "This is one small glass. Its step scatters from glass to glass by 0.6 to 1.2 V, depending on the layer, so only the mean of many is a prediction. A state's shares are as the DFT code divides it among the atoms, and another division would give other shares.", "zero_of_the_shifts": "The blank only adds HfO₂ to HfO₂, which should shift nothing, yet its vacuum step lies 0.26 ± 0.05 V from that of the stack with no layer, for an unknown cause. So the zero of these shifts is unsure by about that much, and those from the blank were mostly more negative than the measured ones. This layer's mean shift is negative from the blank and positive from the stack with no layer, so the calculation doesn't show which way it moves a threshold.", "threshold_shift_of_all_cells_V": {"mean": -0.109, "standard_error": 0.065, "cells": 127, "mean_from_the_stack_with_no_layer": 0.157}, "r2SCAN": {"vacuum_step_hafnia_less_silica_eV": -1.883, "slab_gap_eV": 3.916, "highest_filled_state_shares": {"O": 0.92, "Si": 0.01, "Hf": 0.03, "Be": 0.04, "Th": 0.0}, "lowest_empty_state_shares": {"O": 0.4, "Si": 0.0, "Hf": 0.6, "Be": 0.0, "Th": 0.0}, "threshold_shift_V": 0.363, "largest_force_left_eV_per_angstrom": 0.445, "dopants": {"Be": {"effective_coordination_number": 3.32, "oxygen_bond_angstrom": 1.625, "share_of_its_oxygens_on_Si": 0.4, "share_of_its_oxygens_on_Hf": 0.53}, "Th": {"effective_coordination_number": 4.87, "oxygen_bond_angstrom": 2.287, "share_of_its_oxygens_on_Si": 0.5, "share_of_its_oxygens_on_Hf": 0.5}}, "Si_O_Si_bridges": 42, "oxygens_on_one_Si": 12, "O_O_bonds": 0}, "structure_from_the_learned_potentials": {"cell_angstrom": [10.5, 10.5, 28.0], "elements": "O Si O Si O O O Si O O Si Si O O Si Si O Si O Si O O O O O O Si O O Si Si O Si O O O O O O O O O Si O Si Si Si Si O O O O O O O O Si Si O O O O Si Si O O Si O O O O Si O O Hf O Hf O O O O O O O Hf Hf O Hf O O O O O O O O O O O Hf O Hf O O O Hf Hf O Hf O Hf O O O O Hf O O O O O Hf Hf Hf O Hf O Hf O O O O O Hf Hf O Hf Hf Hf O Hf O Hf O O Be O O Be Be O Be Th O O O Be O O Be O Th", "tags": "100110101110011100010110001110011100100000011001011110001000101100111110121121111111111222122111222222212111222122212121222111112221211222211122111111111111111111", "positions_angstrom": [[4.311, 0.52, 14.633], [8.084, 5.656, 6.552], [2.458, 1.23, 7.748], [2.16, 0.51, 11.621], [3.987, 6.027, 9.858], [4.621, 7.228, 5.457], [2.526, 3.127, 9.77], [8.967, 0.831, 7.136], [3.713, 7.145, 12.147], [5.41, 8.404, 10.513], [3.132, 3.321, 11.242], [7.81, 8.662, 6.753], [7.625, 8.585, 8.386], [8.271, 6.204, 10.736], [2.952, 6.168, 11.095], [6.577, 9.288, 9.677], [8.011, 5.58, 8.18], [2.859, 3.557, 5.719], [8.404, 7.239, 6.225], [6.978, 6.099, 15.928], [5.014, 1.647, 7.195], [9.421, 4.949, 12.805], [6.004, 1.586, 12.477], [6.356, 9.006, 6.121], [0.539, 3.223, 7.916], [4.599, 8.04, 7.92], [6.088, 2.713, 11.258], [9.479, 4.274, 10.116], [3.209, 2.325, 17.081], [5.016, 5.669, 5.871], [3.93, 6.607, 8.346], [7.198, 10.124, 10.912], [1.213, 7.39, 9.135], [2.545, 4.758, 11.797], [9.648, 1.973, 6.188], [4.716, 5.544, 7.449], [1.412, 0.734, 10.187], [10.43, 6.488, 8.904], [6.643, 5.344, 5.787], [5.637, 10.237, 8.71], [2.336, 6.854, 8.104], [2.965, 3.714, 7.33], [6.07, 1.26, 8.342], [7.321, 3.712, 11.586], [4.392, 8.65, 11.753], [10.417, 3.417, 6.398], [4.815, 8.59, 6.391], [8.457, 9.559, 14.441], [9.85, 0.458, 8.431], [9.398, 9.034, 13.206], [9.833, 9.863, 10.792], [2.792, 1.953, 12.065], [1.665, 7.03, 10.658], [3.967, 4.629, 5.124], [7.546, 1.38, 7.694], [0.984, 8.976, 8.996], [9.898, 10.318, 12.324], [3.644, 0.997, 6.606], [3.87, 9.921, 6.176], [9.304, 4.615, 6.167], [4.713, 3.56, 11.346], [1.226, 3.705, 5.415], [9.086, 5.708, 9.38], [8.594, 4.715, 11.454], [8.76, 9.914, 6.348], [3.258, 1.998, 5.359], [0.254, 10.286, 9.545], [8.835, 1.028, 12.732], [6.095, 2.142, 9.725], [8.5, 5.577, 15.774], [7.015, 10.131, 13.926], [2.073, 2.758, 8.283], [0.385, 1.849, 16.84], [3.292, 9.036, 21.054], [8.335, 3.602, 16.869], [8.595, 7.621, 19.196], [1.54, 7.921, 21.34], [1.609, 7.652, 19.208], [5.166, 8.776, 15.642], [0.958, 0.178, 12.677], [1.65, 10.389, 18.932], [10.155, 4.27, 17.518], [5.005, 2.39, 19.203], [3.45, 4.976, 16.752], [3.347, 1.118, 18.75], [3.292, 6.203, 18.656], [5.024, 10.412, 19.065], [10.29, 0.008, 22.442], [8.539, 4.106, 22.869], [5.038, 4.105, 22.876], [10.428, 7.336, 17.192], [8.542, 1.3, 22.818], [1.542, 9.36, 22.866], [3.294, 7.646, 17.159], [3.508, 10.183, 17.18], [1.612, 5.11, 18.65], [10.289, 9.036, 21.053], [8.539, 9.358, 22.868], [5.04, 6.548, 22.819], [3.291, 5.256, 22.445], [10.287, 1.258, 20.858], [3.292, 0.005, 22.445], [1.537, 6.55, 22.811], [8.328, 5.039, 18.839], [1.536, 1.301, 22.815], [0.016, 1.196, 18.717], [10.211, 5.991, 18.741], [9.331, 0.311, 15.125], [6.79, 0.006, 22.445], [3.292, 3.786, 21.054], [8.538, 2.67, 21.343], [8.599, 2.028, 18.954], [6.786, 3.787, 21.055], [3.292, 1.259, 20.863], [5.04, 9.357, 22.872], [1.578, 3.703, 17.06], [6.785, 6.51, 20.863], [5.974, 6.227, 14.727], [6.788, 9.037, 21.053], [1.566, 2.446, 19.185], [10.29, 6.508, 20.858], [8.539, 7.921, 21.342], [6.788, 5.255, 22.447], [1.597, 8.928, 17.539], [5.076, 7.622, 19.174], [8.639, 8.581, 17.437], [6.507, 4.804, 16.874], [5.144, 8.965, 17.63], [1.543, 4.108, 22.868], [3.291, 6.509, 20.861], [5.043, 1.3, 22.821], [4.916, 5.05, 18.967], [8.541, 6.547, 22.812], [4.864, 3.454, 16.637], [6.602, 6.002, 18.89], [10.291, 3.784, 21.053], [5.04, 7.919, 21.344], [1.542, 2.67, 21.341], [10.291, 5.256, 22.442], [1.779, 7.18, 14.421], [6.646, 1.182, 18.76], [7.1, 9.896, 17.747], [5.039, 2.669, 21.345], [6.788, 1.261, 20.861], [6.631, 2.321, 17.132], [4.99, 1.775, 13.972], [6.816, 7.223, 17.169], [1.129, 4.43, 15.273], [7.143, 0.373, 12.351], [8.887, 1.62, 14.288], [1.565, 10.173, 15.773], [3.125, 0.163, 15.674], [10.432, 5.992, 14.473], [8.643, 2.839, 15.137], [10.087, 9.975, 17.572], [4.92, 8.831, 13.241], [0.206, 0.463, 16.013], [3.261, 9.815, 11.47], [4.957, 3.073, 14.786], [5.389, 9.781, 14.404], [8.409, 8.308, 15.445], [3.898, 7.08, 14.734]]}, "structure_after_r2SCAN": {"cell_angstrom": [10.5, 10.5, 28.0], "elements": "O Si O Si O O O Si O O Si Si O O Si Si O Si O Si O O O O O O Si O O Si Si O Si O O O O O O O O O Si O Si Si Si Si O O O O O O O O Si Si O O O O Si Si O O Si O O O O Si O O Hf O Hf O O O O O O O Hf Hf O Hf O O O O O O O O O O O Hf O Hf O O O Hf Hf O Hf O Hf O O O O Hf O O O O O Hf Hf Hf O Hf O Hf O O O O O Hf Hf O Hf Hf Hf O Hf O Hf O O Be O O Be Be O Be Th O O O Be O O Be O Th", "tags": "100110101110011100010110001110011100100000011001011110001000101100111110121121111111111222122111222222212111222122212121222111112221211222211122111111111111111111", "positions_angstrom": [[4.654, 0.214, 14.602], [8.084, 5.656, 6.552], [2.458, 1.23, 7.748], [2.265, 0.459, 11.558], [3.986, 5.972, 9.836], [4.621, 7.228, 5.457], [2.587, 3.131, 9.76], [8.967, 0.831, 7.136], [3.741, 7.153, 12.057], [5.485, 8.312, 10.405], [3.21, 3.281, 11.236], [7.81, 8.662, 6.753], [7.625, 8.585, 8.386], [8.394, 6.052, 10.798], [2.954, 6.142, 11.061], [6.617, 9.267, 9.623], [8.011, 5.58, 8.18], [2.859, 3.557, 5.719], [8.404, 7.239, 6.225], [7.295, 5.631, 15.677], [5.014, 1.647, 7.195], [9.758, 4.554, 12.629], [6.146, 1.446, 12.444], [6.356, 9.006, 6.121], [0.539, 3.223, 7.916], [4.599, 8.04, 7.92], [6.164, 2.628, 11.277], [9.504, 4.148, 9.943], [3.616, 1.53, 16.806], [5.016, 5.669, 5.871], [3.93, 6.607, 8.346], [7.265, 10.059, 10.86], [1.208, 7.392, 9.128], [2.613, 4.727, 11.801], [9.648, 1.973, 6.188], [4.716, 5.544, 7.449], [1.474, 0.719, 10.151], [10.43, 6.488, 8.904], [6.643, 5.344, 5.787], [5.637, 10.237, 8.71], [2.336, 6.854, 8.104], [2.965, 3.714, 7.33], [6.07, 1.26, 8.342], [7.433, 3.583, 11.571], [4.511, 8.611, 11.655], [10.417, 3.417, 6.398], [4.815, 8.59, 6.391], [8.682, 9.33, 14.323], [9.85, 0.458, 8.431], [9.558, 8.859, 13.043], [9.875, 9.812, 10.708], [2.842, 1.908, 12.027], [1.667, 7.003, 10.645], [3.967, 4.629, 5.124], [7.546, 1.38, 7.694], [0.984, 8.976, 8.996], [10.045, 10.172, 12.24], [3.644, 0.997, 6.606], [3.87, 9.921, 6.176], [9.304, 4.615, 6.167], [4.792, 3.494, 11.424], [1.226, 3.705, 5.415], [9.113, 5.65, 9.364], [8.754, 4.515, 11.384], [8.76, 9.914, 6.348], [3.258, 1.998, 5.359], [0.294, 10.303, 9.507], [9.03, 0.907, 12.647], [6.094, 2.12, 9.727], [8.849, 5.275, 15.523], [7.254, 9.973, 13.849], [2.073, 2.758, 8.283], [0.6, 1.442, 16.772], [3.775, 8.364, 20.851], [8.832, 3.25, 16.656], [9.02, 6.991, 18.972], [2.023, 7.25, 21.136], [2.029, 6.999, 18.974], [5.635, 8.402, 15.463], [1.104, 0.014, 12.604], [2.056, 9.728, 18.749], [10.739, 4.144, 16.872], [5.442, 1.774, 18.865], [3.824, 4.214, 16.844], [3.778, 0.414, 18.567], [3.757, 5.558, 18.476], [5.496, 9.811, 18.87], [10.774, -0.663, 22.239], [9.022, 3.434, 22.665], [5.521, 3.434, 22.672], [10.885, 6.91, 16.96], [9.025, 0.628, 22.614], [2.025, 8.688, 22.663], [3.794, 7.014, 16.971], [3.896, 9.524, 17.025], [2.021, 4.464, 18.584], [10.773, 8.364, 20.85], [9.022, 8.686, 22.665], [5.523, 5.877, 22.615], [3.775, 4.584, 22.241], [10.77, 0.587, 20.654], [3.775, -0.667, 22.242], [2.02, 5.878, 22.608], [8.892, 4.426, 18.521], [2.019, 0.63, 22.611], [0.438, 0.558, 18.57], [10.781, 5.54, 18.484], [9.624, 0.058, 14.994], [7.273, -0.665, 22.241], [3.776, 3.114, 20.85], [9.022, 1.999, 21.139], [9.072, 1.402, 18.96], [7.269, 3.115, 20.852], [3.775, 0.587, 20.659], [5.524, 8.685, 22.668], [2.052, 3.064, 16.91], [7.268, 5.838, 20.659], [6.23, 5.772, 14.535], [7.271, 8.366, 20.849], [2.048, 1.787, 18.983], [10.773, 5.836, 20.655], [9.022, 7.25, 21.139], [7.272, 4.583, 22.243], [2.023, 8.378, 17.253], [5.549, 6.989, 19.001], [9.068, 8.002, 17.18], [6.952, 4.311, 16.647], [5.592, 8.368, 17.45], [2.026, 3.436, 22.665], [3.774, 5.837, 20.657], [5.527, 0.628, 22.617], [5.48, 4.434, 18.759], [9.024, 5.875, 22.609], [5.368, 2.867, 16.77], [7.141, 5.446, 18.66], [10.774, 3.112, 20.85], [5.523, 7.247, 21.14], [2.025, 1.998, 21.138], [10.774, 4.584, 22.238], [2.143, 6.488, 14.527], [7.171, 0.583, 18.55], [7.577, 9.329, 17.622], [5.522, 1.997, 21.142], [7.272, 0.589, 20.657], [7.309, 1.84, 16.997], [5.335, 1.479, 13.972], [7.172, 6.72, 16.961], [1.888, 3.468, 14.999], [7.302, 0.258, 12.284], [9.283, 1.398, 14.143], [1.915, 9.843, 15.716], [3.513, 0.024, 15.717], [10.954, 4.959, 14.442], [9.332, 2.714, 14.864], [10.444, 9.465, 17.377], [5.174, 8.685, 13.093], [0.513, 0.075, 15.873], [3.417, 9.811, 11.403], [5.47, 2.666, 14.898], [5.699, 9.533, 14.317], [8.628, 8.054, 15.271], [4.256, 6.845, 14.482]]}, "run_times": ["melt and quench of 2 cells with the learned potential PET-MAD, 64 runs (162 atoms): 2,350 to 7,315 s each on 4 vCPUs (AMD EPYC, Intel Xeon).", "r²SCAN relaxation, 128 runs (162 atoms): 141 to 1,270 s each on 16 vCPUs (AMD EPYC, Intel Xeon).", "HSE06 single point, 4 runs (162 atoms): 645 to 1,052 s each on 16 vCPUs (AMD EPYC, Intel Xeon)."]}